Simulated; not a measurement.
{"formula": "Ba3ZrSn2O9", "space_group": "P-3m1", "property": "phonon spectrum", "method": {"name": "harmonic phonons by finite displacements in r²SCAN", "program": "The DFT code for the forces and phonopy 4.13 for the interpolation, with our own scripts for the force constants and sums", "known_error": "In our tests of r²SCAN on insulators without moments, the highest optical frequency at Γ, without any longitudinal shift, was typically 1.3% from the measured one (91 crystals) and the entropy at 298 K 1.2% (62), with nine in ten within about 6 and 4%, but one soft polar mode was 30% too low."}, "notes": ["The force constants are from frozen waves at 4 distinct wavevectors, on a superlattice that is at least 11 Å across.", "The LO–TO splitting is from Born charges and ε∞ found by perturbation theory with r²SCAN.", "The sums over the modes are given whether or not the crystal survives to each temperature, and leave out anharmonicity and thermal expansion.", "An instability between the calculated wavevectors could be missed, as could a weak one to a uniform strain.", "The Debye temperature is that of a Debye spectrum with the same mean frequency, and can lie far from the usual one, which rests on the sound waves.", "The dispersion's lines are in the reciprocal axes of the conventional cell, and run from Γ up to the wave that doubles the primitive cell. A point with * is interpolated, which is least sure for the lowest branches, and can make a real mode imaginary. At ζ = 0 the longitudinal modes have their shift for that direction.", "The values leave out spin–orbit coupling.", "The remaining notes are on the crystal's structure and ground state.", "The gap in r²SCAN is typically 20 to 30% too narrow, by our tests."], "values": {"has_imaginary_modes": false, "highest_frequency_cm-1": 775, "optical_frequencies_at_gamma_cm-1": [99, 101, 102, 102, 104, 104, 126, 126, 126, 133, 145, 145, 154, 157, 157, 236, 238, 238, 243, 253, 253, 254, 263, 263, 264, 271, 271, 337, 337, 355, 355, 384, 401, 483, 483, 569, 569, 588, 591, 591, 738, 775], "frequencies_at_zone_boundary_cm-1": {"A": [72, 72, 74, 74, 83, 84, 84, 106, 109, 112, 112, 115, 147, 147, 151, 151, 162, 165, 212, 212, 251, 251, 252, 252, 282, 282, 283, 283, 284, 297, 297, 359, 364, 364, 415, 421, 505, 505, 542, 542, 601, 601, 720, 724, 775], "M": [85, 87, 88, 90, 92, 96, 98, 106, 110, 119, 152, 154, 158, 172, 176, 192, 195, 197, 206, 225, 227, 252, 252, 267, 268, 286, 287, 298, 309, 311, 314, 339, 341, 407, 415, 420, 509, 517, 536, 585, 586, 602, 719, 726, 759], "L": [91, 91, 93, 93, 95, 97, 98, 108, 128, 128, 140, 148, 162, 169, 172, 188, 188, 209, 211, 224, 260, 261, 261, 264, 265, 270, 275, 277, 277, 326, 328, 331, 332, 404, 413, 435, 485, 526, 570, 586, 589, 591, 696, 728, 762]}, "dispersion_cm-1": {"(ζ, 0, 0)": {"ζ = 0": [0, 0, 0, 99, 101, 102, 102, 104, 104, 126, 126, 133, 142, 145, 150, 154, 157, 157, 236, 238, 238, 243, 253, 254, 263, 263, 264, 271, 271, 335, 337, 355, 355, 384, 401, 407, 483, 492, 569, 569, 588, 591, 704, 738, 775], "ζ = 1/4*": [57, 57, 92, 95, 97, 99, 102, 102, 105, 126, 133, 135, 155, 160, 166, 174, 181, 194, 208, 225, 229, 250, 251, 251, 266, 267, 277, 282, 287, 333, 333, 345, 351, 400, 404, 415, 493, 519, 550, 554, 598, 598, 710, 734, 769], "ζ = 1/2": [85, 87, 88, 90, 92, 96, 98, 106, 110, 119, 152, 154, 158, 172, 176, 192, 195, 197, 206, 225, 227, 252, 252, 267, 268, 286, 287, 298, 309, 311, 314, 339, 341, 407, 415, 420, 509, 517, 536, 585, 586, 602, 719, 726, 759]}, "(ζ, ζ, 0)": {"ζ = 0": [0, 0, 0, 99, 101, 102, 102, 104, 104, 126, 126, 133, 142, 145, 150, 154, 157, 157, 236, 238, 238, 243, 253, 254, 263, 263, 264, 271, 271, 335, 337, 355, 355, 384, 401, 407, 483, 492, 569, 569, 588, 591, 704, 738, 775], "ζ = 1/3*": [88, 88, 89, 90, 90, 91, 107, 107, 111, 147, 147, 148, 160, 160, 163, 207, 208, 208, 214, 217, 217, 271, 273, 273, 276, 276, 276, 312, 312, 316, 316, 321, 322, 407, 419, 419, 487, 546, 546, 587, 587, 589, 723, 723, 754], "ζ = 1/2": [85, 87, 88, 90, 92, 96, 98, 106, 110, 119, 152, 154, 158, 172, 176, 192, 195, 197, 206, 225, 227, 252, 252, 267, 268, 286, 287, 298, 309, 311, 314, 339, 341, 407, 415, 420, 509, 517, 536, 585, 586, 602, 719, 726, 759]}, "(0, 0, ζ)": {"ζ = 0": [0, 0, 0, 100, 101, 102, 102, 104, 104, 126, 126, 133, 145, 145, 147, 154, 157, 157, 236, 238, 238, 243, 253, 253, 263, 263, 263, 271, 271, 337, 337, 355, 355, 380, 401, 414, 483, 483, 569, 569, 591, 591, 704, 739, 775], "ζ = 1/4*": [43, 43, 72, 92, 92, 102, 103, 108, 109, 109, 112, 112, 132, 132, 145, 163, 163, 184, 212, 230, 245, 245, 257, 257, 260, 260, 277, 279, 279, 321, 321, 361, 361, 368, 410, 418, 492, 492, 556, 556, 597, 597, 709, 734, 775], "ζ = 1/2": [72, 72, 74, 74, 83, 84, 84, 106, 109, 112, 112, 115, 147, 147, 151, 151, 162, 165, 212, 212, 251, 251, 252, 252, 282, 282, 283, 283, 284, 297, 297, 359, 364, 364, 415, 421, 505, 505, 542, 542, 601, 601, 720, 724, 775]}}, "density_of_states": {"bin_width_cm-1": 40, "percent_of_modes": [0, 2, 18, 9, 9, 7, 13, 8, 6, 1, 6, 0, 3, 3, 6, 0, 0, 2, 3, 2]}, "mean_frequency_cm-1": 294, "mean_frequency_by_element_cm-1": {"Ba": 106, "Zr": 238, "Sn": 220, "O": 380}, "debye_temperature_of_the_mean_frequency_K": 564, "widest_gap_cm-1": 94, "branch_groups": [{"branches": 36, "range_cm-1": [0, 435], "kinetic_energy_percent": {"O": 51, "Ba": 25, "Sn": 16}}, {"branches": 6, "range_cm-1": [483, 602], "kinetic_energy_percent": {"O": 98}}, {"branches": 2, "range_cm-1": [696, 739], "kinetic_energy_percent": {"O": 96}}, {"branches": 1, "range_cm-1": [754, 775], "kinetic_energy_percent": {"O": 98}}], "zero_point_energy_meV_per_atom": 54.7, "vibrational_free_energy_meV_per_atom": {"50 K": 54, "100 K": 52, "200 K": 40, "298 K": 20, "600 K": -82, "1000 K": -273}, "vibrational_entropy_J_per_K_mol_atoms": {"50 K": 1.7, "100 K": 6.6, "200 K": 16.3, "298 K": 23.9, "600 K": 39.5, "1000 K": 51.8}, "isochoric_heat_capacity_J_per_K_mol_atoms": {"50 K": 4.2, "100 K": 10.4, "200 K": 17.4, "298 K": 20.5, "600 K": 23.6, "1000 K": 24.4}, "isochoric_specific_heat_at_298_K_J_per_g_K": 0.348, "mean_on_site_force_constant_N_per_m": {"Ba": 105, "Zr": 361, "Sn": 410, "O": 168}, "rms_displacement_along_one_axis_at_298_K_Å": {"Ba": 0.076, "Zr": 0.053, "Sn": 0.05, "O": 0.088}, "rms_displacement_along_one_axis_at_0_K_Å": {"Ba": 0.035, "Zr": 0.031, "Sn": 0.028, "O": 0.06}, "rms_displacement_by_axis_at_298_K_Å": {"Ba": {"c": 0.076, "perpendicular to c": 0.076}, "Zr": {"c": 0.053, "perpendicular to c": 0.054}, "Sn": {"c": 0.05, "perpendicular to c": 0.05}, "O": {"c": 0.088, "perpendicular to c": 0.088}}}, "structure": {"cell": {"a": 5.875, "c": 7.197}, "sites": [["Ba", "1a", 0, 0, 0], ["Ba", "2d", "1/3", "2/3", 0.3302], ["Zr", "1b", 0, 0, 0.5], ["Sn", "2d", "1/3", "2/3", 0.8339], ["O", "3e", 0.5, 0, 0], ["O", "6i", 0.1677, 0.8323, 0.6683]], "relaxed_in": "r²SCAN", "starting_structure": "a calculated one from the Alexandria database"}, "ground_state": {"method": "r²SCAN", "program": "dft", "energy_above_hull_meV_per_atom": 0, "magnetic_order": "none"}, "notes_on_the_results": {"notes": ["The optical frequencies at Γ are without the shift of the longitudinal modes, which takes none above the highest.", "The zone's boundary is listed only where a wave doubles the cell. The softest mode there has 76% of its kinetic energy on Ba and 11% on Zr, and moves the atoms mostly perpendicular to c. Ba moves furthest."]}, "run_times": {"this_property": ["r²SCAN single point, 17 runs (15 atoms, 4×4×4 k-mesh): 13 to 30 s each on 4 vCPUs (AMD EPYC), summing to 6.7 min.", "r²SCAN single point, 36 runs (30 atoms, 32 k-points): 10 to 17 s each on 16 vCPUs (AMD EPYC), summing to 7.9 min.", "r²SCAN DFPT permittivity and Born charges with their ground state (15 atoms, 4×4×4 k-mesh, further k-points of its own for the field's response): 15 s on 16 vCPUs (AMD EPYC).", "phonopy, phonon spectrum and thermal properties from given force constants (15 atoms): 4 s on 4 vCPUs (AMD EPYC).", "phonopy, phonon density of states from given force constants (15 atoms): 3 s on 4 vCPUs (AMD EPYC).", "phonopy, phonon dispersion from given force constants (15 atoms): 2 s on 4 vCPUs (AMD EPYC).", "Together these used 2.6 vCPU-hours."]}}